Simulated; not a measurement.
{"material": "amorphous Si₆₂Ca₃₈ oxynitride with 9% N", "family": "silicate glasses and oxynitrides", "design": {"base": "Si", "second": "Ca", "second_percent": 38, "third": null, "third_percent": 0, "fourth": null, "fourth_percent": 0, "nitrogen": 9}, "nominal_atomic_percent": {"Ca": 14.9, "N": 5.47, "O": 55.32, "Si": 24.31}, "method": "The learned potential PET-MAD-S 1.6 cooled 6 melts of about 101 atoms (starting temperature 3700 to 4200 K) at 80 to 92 K/ps, with its pressure corrected to DFT's, to 45% of their starting temperature, and then to 300 K in a few ps. r²SCAN+rVV10 then relaxed each glass's atoms and volume at 0 K. Springs kept the hot anions from pairing. So fast a quench leaves more disorder than a real glass has, and the composition may really crystallise or unmix. VASP then calculated the cells in r²SCAN+rVV10 at one k-point, without spin. A cell counts as relaxed if no force is over 0.15 eV/Å. A learned potential proposes how the ions follow a strain or a field, and directions in which it slides are pinned. That can leave one cell's modulus a fifth too high. The moduli are Voigt's averages, an upper bound. Neighbours are counted within 1.32 times the cation's usual distance to its three nearest anions, and their means are over the cations. The mean bond length averages each kind of bond's median. The formation energy is from the elements' crystals and molecules, whose runs had their own cutoff and k-meshes, with no correction. The electrons' responses are plain r²SCAN's. The spectrum is of independent electrons on a finer mesh, with the empty bands raised by HSE06's shift. Tauc's line is fitted where α is 30,000 to 200,000 per cm, and no gap is given where it ends well below the cells' lowest transitions. The index is at 633 nm, from ε∞ in a finite field, with that spectrum's dispersion.", "check_against_measurements": {"summary": "Against measurements on dense films and bulk glasses of oxides and oxynitrides, this method's mean error, and its root-mean-square error in a change, were: density 1% low and 5% (45 cases); Young's modulus 18% low and 21% (29 cases); index 1% high and 3% (34 cases); dielectric constant κ 3% low and 37% (76 cases); Tauc gap 13% low and 23% (31 cases, and 1 with no value). Over amorphous materials of all sorts, they were 1% high and 2% for 50 bond lengths, and 1% high and 13% for 53 coordination numbers. No formation energy or thermal conductivity was compared.", "properties": {"density": {"bar": "met", "least_change_taken_as_resolved": "12%"}, "Young's modulus": {"bar": "missed, with an error in a change of 21% (23% among films), against a bar of 11% and 64% for predicting no change", "least_change_taken_as_resolved": "26%"}, "refractive index": {"bar": "missed, with an error in a change of 4.1% among films, against a bar of 3.5% and 19% for predicting no change", "least_change_taken_as_resolved": "7%"}, "dielectric constant κ": {"bar": "missed, with an error in a change of 37% (45% among films), against a bar of 15% and 90% for predicting no change", "least_change_taken_as_resolved": "45%"}, "Tauc gap": {"bar": "missed, with an error in a change of 23%, against a bar of 9% and 39% for predicting no change", "least_change_taken_as_resolved": "26%"}, "mean bond length": {"bar": "missed, with an error in a change of 2.7% among films, against a bar of 2% and 22% for predicting no change", "least_change_taken_as_resolved": "4%"}, "mean coordination number": {"bar": "missed, with an error in a change of 13% (15% among films), against a bar of 10% and 69% for predicting no change", "least_change_taken_as_resolved": "17%"}}}, "density_g_per_cm3": {"mean": 2.784, "standard_error": 0.023, "cells": 6}, "youngs_modulus_gpa": {"mean": 81.251, "standard_error": 2.667, "cells": 6}, "refractive_index": {"mean": 1.658, "standard_error": 0.005, "cells": 4}, "static_dielectric_constant": {"mean": 8.328, "standard_error": 0.223, "cells": 4}, "tauc_gap_ev": {"mean": 6.051, "standard_error": 0.054, "cells": 4}, "mean_coordination": {"mean": 4.811, "standard_error": 0.045, "cells": 6}, "mean_bond_length_angstrom": {"mean": 2.013, "standard_error": 0.01, "cells": 6}, "formation_energy_ev_per_atom": {"mean": -2.956, "standard_error": 0.014, "cells": 6}, "reuss_lower_bound_on_youngs_modulus_gpa": 71.651, "neighbours": {"Ca": {"N": {"number": 0.367, "median_distance_angstrom": 2.492}, "O": {"number": 5.756, "median_distance_angstrom": 2.404}}, "N": {"Ca": {"number": 0.971, "median_distance_angstrom": 2.492}, "Si": {"number": 2.471, "median_distance_angstrom": 1.714}}, "O": {"Ca": {"number": 1.546, "median_distance_angstrom": 2.404}, "Si": {"number": 1.522, "median_distance_angstrom": 1.635}}, "Si": {"N": {"number": 0.568, "median_distance_angstrom": 1.714}, "O": {"number": 3.446, "median_distance_angstrom": 1.635}}}, "spectrum": {"note": "Near and below the gap it includes the defect states that so fast a quench leaves.", "photon_energy_ev": [5.1, 5.6, 6.1, 6.6, 7.1, 7.6, 8.1, 8.6, 9.1], "epsilon_2": [0.0, 0.006, 0.046, 0.126, 0.274, 0.539, 0.927, 1.452, 2.025]}, "notes_on_the_results": {"remarks": ["HSE06's highest filled and lowest empty levels at Γ, which may be a defect's, lie 5.14, 5.26, 5.30, 4.85 eV apart in the cells. It puts the six levels on each side of the gap 1.13 eV further apart, on average, than r²SCAN does.", "Tauc's line is fitted to the cells' mean r²SCAN spectrum of independent electrons, raised by that much, where α is 30,000 to 200,000 cm⁻¹. α first reaches 10,000 cm⁻¹ at 6.20 eV and 100,000 cm⁻¹ at 7.60 eV.", "The cells' own indices are 1.671, 1.652, 1.650, 1.660, and those cells' mean density is 2.813 g/cm³."]}, "run_times": ["melt and quench on the learned potential PET-MAD-S 1.6 (with VASP's single points, to correct its pressure), 6 runs (97 to 102 atoms): 5,430 to 7,553 s each on 4 vCPUs (AMD EPYC).", "r²SCAN+rVV10 relaxation in VASP, 6 runs (97 to 102 atoms): 264 to 732 s each on 16 vCPUs (AMD EPYC, Intel Xeon).", "r²SCAN response to a field in VASP, 4 runs (97 to 102 atoms): 1,170 to 1,928 s each on 16 vCPUs (AMD EPYC, Intel Xeon).", "r²SCAN+rVV10 force constants in VASP, 4 runs (97 to 102 atoms): 440 to 842 s each on 16 vCPUs (AMD EPYC, Intel Xeon).", "r²SCAN+rVV10 elastic constants in VASP, 6 runs (97 to 102 atoms): 867 to 1,200 s each on 16 vCPUs (AMD EPYC, Intel Xeon).", "HSE06 levels in VASP, 4 runs (97 to 102 atoms): 160 to 276 s each on 16 vCPUs (AMD EPYC, Intel Xeon).", "r²SCAN optical spectrum in VASP, 4 runs (97 to 102 atoms): 776 to 939 s each on 16 vCPUs (AMD EPYC)."]}